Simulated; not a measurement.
{"formula": "Ca3OsN3", "space_group": "P6_3/m", "property": "magnetic ground state among collinear orders", "method": {"name": "r²SCAN", "program": "dft", "known_error": "On metals with no moment on V to Ni or in an f shell in our tests, it told rightly whether a magnet has a net moment or is an antiferromagnet in 4 of 7, gave moments to 7 of 18 that have no magnetic order, and made weak magnets' moments several times too large. Its competing phases and elements may have used any of our builds. Put on one zero, their energies agreed within 0.13 meV per atom in nine of ten, but about one magnetic run in fifty ended in another state."}, "notes": ["The moments are spins alone, and a site's is that within a sphere whose radius is about 0.4 of its atom's shortest bond.", "The values with spin–orbit coupling rest on a further run, with no atom moved and the spins started along c. All the others leave it out.", "The magnetic orders were compared without spin–orbit coupling, which is strong on Os, and can change which is lowest.", "r²SCAN can give a metal moments that are too large, or that the real one lacks, and can choose the wrong order."], "caution": "Some of these results are doubtful; see the notes after them.", "structure": {"cell": {"a": 7.375, "c": 4.956}, "sites": [["Ca", "6h", 0.3549, 0.095, 0.25], ["Os", "2c", "1/3", "2/3", 0.25], ["N", "6h", 0.1002, 0.7014, 0.25]], "relaxed_in": "r²SCAN", "starting_structure": "a calculated one, made by putting other elements into a structure from the Materials Project or the Crystallography Open Database and relaxing it with the learned potential PET-OMat"}, "values": {"magnetic_order": "antiferromagnetic", "kind_of_order_is_decided_in_this_method": true, "net_moment_μB_per_formula_unit": 0.0, "site_moments_μB": {"Os": [0.53, -0.53], "N": [0.15, -0.15]}, "with_spin_orbit": {"sizes_of_spin_moments_μB": {"Os": 0.51}}, "without_it_on_the_same_k_points": {"sizes_of_spin_moments_μB": {"Os": 0.53}}, "list_of_orders": [{"order": "the ground state's order (spins opposed in all of the Os–Os pairs at 4.93 Å, none at 4.97 Å and none at 7.37 Å)", "energy_meV_per_magnetic_atom": -17.5}, {"order": "spins opposed in half of the Os–Os pairs at 4.93 Å, all at 4.97 Å and 2/3 at 7.37 Å", "energy_meV_per_magnetic_atom": -16.2}, {"order": "spins opposed in half of the Os–Os pairs at 4.93 Å, all at 4.97 Å and none at 7.37 Å", "energy_meV_per_magnetic_atom": -15.6}, {"order": "spins opposed in 2/3 of the Os–Os pairs at 4.93 Å, none at 4.97 Å and 2/3 at 7.37 Å", "energy_meV_per_magnetic_atom": -1.7}, {"order": "parallel spins", "energy_meV_per_magnetic_atom": 0}]}, "ground_state": {"method": "r²SCAN", "program": "dft", "energy_above_hull_meV_per_atom": 67}, "notes_on_the_results": {"notes": ["By their coarse meshes of k-points, the list's energies can be several meV off.", "The crystal lies 67 meV per atom above another structure of this formula, one from OQMD in space group Cmcm.", "Spins are opposed in all of the Os–Os pairs at 4.93 Å and in none at 4.96 Å. The spins form alternating (001) layers, 2.5 Å apart.", "This is the lowest state found from nine collinear starts. The list's distances and energies, per Os, are from rougher runs with fewer k-points, on the structure relaxed from parallel spins. With the two compared states relaxed and with the full k-points, this state lies 30 meV per Os below parallel spins. The list leaves out further states, from +11.6 up.", "Spin–orbit coupling takes the ground state's density of states at the Fermi level from 0.26 to 0.34 per eV per atom."]}}